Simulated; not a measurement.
{"formula": "KCaVCl6", "space_group": "P-31c", "property": "band gap", "method": {"name": "HSE06, without phonons or spin–orbit coupling", "program": "dft", "known_error": "In our tests on 44 magnetic insulators of 3d metals, HSE06 missed the measured gap, mostly an edge of absorption, by 0.7 eV on average, and was usually too wide."}, "notes": ["The least direct gap is taken within one spin.", "Excitations within a partly filled d shell can absorb light far below this gap.", "The remaining notes are on the crystal's structure and ground state.", "r²SCAN+U+rVV10 can choose the wrong magnetic order, or give one to a crystal that really has none."], "caution": "The crystal's structure or ground state is in some doubt; see the notes after the results.", "structure": {"cell": {"a": 6.72, "c": 12.894}, "sites": [["K", "2b", 0, 0, 0], ["Ca", "2c", "1/3", "2/3", 0.25], ["V", "2d", "2/3", "1/3", 0.25], ["Cl", "12i", 0.0361, 0.3828, 0.6418]], "relaxed_in": "r²SCAN+U+rVV10 (U = 1 eV on V)", "starting_structure": "a calculated one from the Alexandria database"}, "values": {"band_gap_eV": 3.02, "gap_type": "indirect", "valence_top_at": "M", "conduction_bottom_at": "Γ", "least_direct_gap_eV": 3.12, "least_direct_gap_at": "M", "sizes_of_the_largest_moments_within_atomic_spheres_μB": {"V": 1.76}}, "ground_state": {"method": "r²SCAN+U+rVV10", "program": "dft", "energy_above_hull_meV_per_atom": 22, "band_gap_eV": 1.55, "magnetic_order": "ferromagnetic", "kind_of_order_is_decided_in_this_method": false}, "notes_on_the_results": {"notes": ["Both edges belong to the majority spin.", "The remaining notes are on the crystal's structure and ground state.", "The magnetic order is undecided, since the lowest states are too close to rank with confidence."]}, "run_times": {"this_property": ["HSE06 single point with band energies (18 atoms, 18 k-points, bands at 2 k-points, spin-polarised): 30 s on 16 vCPUs (AMD EPYC)."]}}